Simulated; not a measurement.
{"formula": "Y6RuCu5", "space_group": "Cmmm", "property": "relaxed structure and formation energy", "method": {"name": "r²SCAN", "program": "dft", "known_error": "On alloys and other crystals with few anions or none in our tests, it missed measured formation enthalpies by 0.05 eV per atom and volumes by 1.5% on average. Its competing phases and elements may have used any of our builds. Put on one zero, their energies agreed within 0.13 meV per atom in nine of ten, but about one magnetic run in fifty ended in another state."}, "notes": ["A learned potential took the relaxation's first steps, and DFT finished it. No distortion of lower symmetry was looked for, except any that an order of spins or orbitals brings, so the crystal may be unstable against one.", "The hull is built from a list of measured and predicted phases of these elements, in the same method. Most of those were relaxed by a learned potential and then loosely by DFT, which in a few left the potential's cell as it was.", "In our tests the cohesive energies of 22 transition metals missed by 0.4 eV per atom on average, and a compound carries its elements' errors in proportion.", "The states at the Fermi level are averaged over about 0.1 eV.", "A label such as Y1 counts that element's sites, in the structure's order.", "The formation energy is relative to hcp Y (ferromagnetic in r²SCAN, unlike the real metal; the moments lower that metal by about 40 meV per Y atom), hcp Ru and fcc Cu.", "Our list of phases has no other structure of this formula, so none was compared."], "values": {"formation_energy_eV_per_atom": -0.249, "energy_above_hull_meV_per_atom": 18, "cohesive_energy_eV_per_atom": 4.46, "band_gap_eV": 0.0, "states_at_fermi_level_per_eV_per_atom": 0.68, "unenhanced_sommerfeld_coefficient_mJ_per_K2_per_mol_of_atoms": 1.59, "density_g_per_cm3": 6.4, "volume_Å3_per_atom": 20.57, "magnetic_order": "none", "dimensions_of_bonding": 3, "is_polar": false, "nearest_neighbours_Å": {"Y–Cu": 2.95, "Y–Ru": 2.95}, "neighbours": {"Y1": "6 Cu (2 at 2.95, 2 at 2.99 and 2 at 3.01 Å), 2 Ru at 2.97 Å and 6 Y (1 at 3.37, 4 at 3.43 and 1 at 3.52 Å)", "Y2": "1 Ru at 2.95 Å, 7 Cu at 2.98 to 3.05 Å and 6 Y at 3.40 to 3.50 Å", "Ru": "8 Y (4 at 2.95 and 4 at 2.97 Å) and 6 Cu at 3.44 Å", "Cu1": "8 Y (4 at 2.98 and 4 at 3.01 Å), 4 Cu at 3.44 Å and 2 Ru at 3.44 Å", "Cu2": "8 Y (2 at 2.95, 4 at 2.98 and 2 at 3.03 Å), 2 Ru at 3.44 Å and 4 Cu (2 at 3.44 and 2 at 3.49 Å)", "Cu3": "8 Y (2 at 2.99, 4 at 3.00 and 2 at 3.05 Å) and 6 Cu (4 at 3.44 and 2 at 3.49 Å)"}, "lowest_mixture_of_other_formulas": [{"formula": "YCu", "space_group": "Pnma", "share_of_atoms": 0.667, "formation_energy_eV_per_atom": -0.242, "structure_is_from": "the Materials Project"}, {"formula": "Y2RuCu", "space_group": "P4/mmm", "share_of_atoms": 0.333, "formation_energy_eV_per_atom": -0.316, "structure_is_from": "OQMD"}], "energy_above_that_mixture_meV_per_atom": 18}, "structure": {"cell": {"a": 4.886, "b": 14.67, "c": 6.89}, "sites": [["Y", "4k", 0, 0, 0.2449], ["Y", "8n", 0, 0.3355, 0.247], ["Ru", "2b", 0.5, 0, 0], ["Cu", "2c", 0.5, 0, 0.5], ["Cu", "4i", 0, 0.1648, 0], ["Cu", "4j", 0, 0.1652, 0.5]], "relaxed_in": "r²SCAN", "before_relaxation": {"source": "a calculated one from the Alexandria database", "space_group": "Cmmm", "cell": {"a": 4.921, "b": 14.753, "c": 6.926}, "sites": [["Y", "4k", 0, 0, 0.2438], ["Y", "8n", 0, 0.3359, 0.2468], ["Ru", "2b", 0.5, 0, 0], ["Cu", "2c", 0.5, 0, 0.5], ["Cu", "4i", 0, 0.1678, 0], ["Cu", "4j", 0, 0.1645, 0.5]]}}, "notes_on_the_results": {"notes": ["No lower state came from starting with parallel or opposed spins."]}, "run_times": {"relaxation_and_ground_state": ["The learned potential PET-MAD, first guess at the structure, which DFT may not use (12 atoms): 9 s on 4 vCPUs (AMD EPYC).", "r²SCAN single point, 8 runs (12 atoms): from 14 s (144 k-points, light settings) to 38 s (144 k-points, spin-polarised, light settings) on 4 vCPUs (AMD EPYC), summing to 3.6 min.", "r²SCAN single point, 4 runs: from 11 s (12 atoms, 360 k-points) to 21 s (24 atoms, 72 k-points, spin-polarised, light settings) on 16 vCPUs (AMD EPYC), summing to 64 s.", "r²SCAN relaxation, 2 runs (12 atoms): 15 s (160 k-points, 5 steps) and 20 s (360 k-points, 4 steps) on 16 vCPUs (AMD EPYC).", "r²SCAN single point with band energies (12 atoms, 200 k-points, bands at 190 k-points): 12 s on 16 vCPUs (AMD EPYC).", "Together these used 45 vCPU-minutes."]}}